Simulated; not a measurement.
{"formula": "Ba2FeScAsO3", "space_group": "P4/nmm", "property": "electric field gradients and quadrupole couplings", "method": {"name": "r²SCAN", "program": "dft", "known_error": "In our tests on 74 crystals, none a known magnet or with a U, 83 quadrupole couplings lay typically 10% from the measured ones, but small ones can be far off, and in four salts with nearly degenerate d orbitals Fe's Mössbauer splittings were mostly 1.6 to 3 times too large."}, "notes": ["The gradients are for atoms at rest. Vzz is the tensor's principal value of largest size. A coupling is the size of eQVzz/h, for the isotope's tabulated quadrupole moment Q (Stone, IAEA, INDC(NDS)-0833, 2021). A site's number counts its element's sites in the structure's order.", "The gradients are those of the magnetic state, whose order, uneven filling of the orbitals or slight distortion can give a site a gradient or an asymmetry that the structure's symmetry forbids. Where it makes a site's atoms differ, the largest is given. An NQR line leaves out the hyperfine field of that order, which would split it.", "The remaining notes are on the crystal's structure and ground state.", "In square sheets of Fe in tetrahedra, r²SCAN gives moments that are too large, and often a gap. Real crystals with such sheets are mostly metals, with smaller moments or, as in FeSe and LiFeAs, no magnetic order.", "r²SCAN can choose the wrong magnetic order, or give one to a crystal that really has none."], "caution": "The crystal's structure or ground state is in some doubt; see the notes after the results.", "values": {"sites": {"Ba1": {"Vzz_1e21_V_per_m2": -6.15, "asymmetry": 0.28, "isotope": "137Ba", "quadrupole_coupling_size_MHz": 35.1, "highest_NQR_line_MHz": 17.8}, "Ba2": {"Vzz_1e21_V_per_m2": -7.55, "asymmetry": 0.16, "isotope": "137Ba", "quadrupole_coupling_size_MHz": 43.1, "highest_NQR_line_MHz": 21.6}, "Fe": {"Vzz_1e21_V_per_m2": 1.38, "asymmetry": 0.72}, "Sc": {"Vzz_1e21_V_per_m2": 5.3, "asymmetry": 0.07, "isotope": "45Sc", "quadrupole_coupling_size_MHz": 28.2, "highest_NQR_line_MHz": 6.04}, "As": {"Vzz_1e21_V_per_m2": 1.46, "asymmetry": 0.05, "Vzz_axis": "at right angles to c", "isotope": "75As", "quadrupole_coupling_size_MHz": 11.0, "highest_NQR_line_MHz": 5.48}, "O1": {"Vzz_1e21_V_per_m2": -1.88, "asymmetry": 0.1, "isotope": "17O", "quadrupole_coupling_size_MHz": 1.16, "highest_NQR_line_MHz": 0.348}, "O2": {"Vzz_1e21_V_per_m2": 1.86, "asymmetry": 0.6, "isotope": "17O", "quadrupole_coupling_size_MHz": 1.15, "highest_NQR_line_MHz": 0.326}}}, "structure": {"origin_choice": 2, "cell": {"a": 4.147, "c": 16.851}, "sites": [["Ba", "2c", 0.25, 0.25, 0.1878], ["Ba", "2c", 0.25, 0.25, 0.4144], ["Fe", "2a", 0.75, 0.25, 0], ["Sc", "2c", 0.25, 0.25, 0.6889], ["As", "2c", 0.25, 0.25, 0.9198], ["O", "2c", 0.25, 0.25, 0.5718], ["O", "4f", 0.75, 0.25, 0.2914]], "relaxed_in": "r²SCAN", "starting_structure": "a calculated one from the Materials Project"}, "ground_state": {"method": "r²SCAN", "program": "dft", "energy_above_hull_meV_per_atom": 0, "magnetic_order": "antiferromagnetic"}, "notes_on_the_results": {"notes": ["By Löwdin's projections, As's p orbital along the axis of Vzz holds 1.35 electrons, and the two across it 1.39 each on average. These counts move charge from anions to cations, so they compare only between sites with like neighbours, and to about 0.03 electron. In our tests an imbalance of under 0.2 electron followed the gradient poorly.", "The remaining notes are on the crystal's structure and ground state.", "In its magnetic order, a distortion strains the crystal by up to 0.5%, which is averaged out in the structure that is given."]}, "run_times": {"this_property": ["r²SCAN single point with electric field gradients (32 atoms, 80 k-points, spin-polarised): 59 s on 16 vCPUs (AMD EPYC).", "r²SCAN single point (32 atoms, 80 k-points, spin-polarised): 82 s on 16 vCPUs (AMD EPYC).", "Together these used 38 vCPU-minutes."]}}